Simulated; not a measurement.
{"formula": "Zn2GaPN4", "space_group": "I-4", "property": "point defect", "of": {"defect": "C on N's site"}, "method": {"name": "HSE06 supercell at one k-point, with the atoms held where r²SCAN left them after a search in PBEsol, and corrected for its size", "program": "VASP 6.6.1, with our DFT code for the band gap and the permittivities, and pydefect 0.10.1 for the correction", "known_error": "Only two deep acceptors' levels were checked, which were 0.06 and 0.13 eV deeper than measured."}, "notes": ["Charges from +3 to −1 were calculated, in a supercell of 80 atoms whose images lie 9.6 Å apart. There, at one mean-value k-point, away from Γ, VASP relaxed 13 defect structures with PBEsol, and then, with r²SCAN, the best at each charge that the defect held. A relaxation stops, often at its first step in the second functional, once it is predicted to gain under 4 meV more in the first or 8 meV in the second, and that gain is counted. One that runs out of steps may have up to 50 meV left. The size correction (after Kumagai and Oba) uses a static permittivity of 9.9 to 10.0 by axis.", "Each charge's spin was chosen in PBEsol, at a k-point that splits degenerate levels, so a higher one may be the true one. Only the nearest neighbours are listed, so longer bonds may be left out.", "The remaining notes are on the crystal's structure and ground state.", "The gap in r²SCAN is typically 20 to 30% too narrow, by our tests."], "caution": "Some of these results are doubtful; see the notes after them.", "structure": {"cell": {"a": 4.471, "c": 8.479}, "sites": [["Zn", "2a", 0, 0, 0], ["Zn", "2c", 0, 0.5, 0.25], ["Ga", "2b", 0, 0, 0.5], ["P", "2d", 0, 0.5, 0.75], ["N", "8g", 0.2047, 0.7216, 0.6363]], "relaxed_in": "r²SCAN", "starting_structure": "a calculated one from the Alexandria database"}, "values": {"host_band_gap_eV": 3.88, "stable_charges": [1, 0, -1], "transition_levels": [{"charges": "+1/0", "above_valence_band_eV": 0.37, "below_conduction_band_eV": 3.51}, {"charges": "0/-1", "above_valence_band_eV": 1.37, "below_conduction_band_eV": 2.51}]}, "ground_state": {"method": "r²SCAN", "program": "our DFT code", "energy_above_hull_meV_per_atom": 12, "magnetic_order": "none"}, "notes_on_the_results": {"notes": ["VASP then ran HSE06 on four of the defect's structures and on the perfect cell, with the atoms held. Those are the states that were stable in r²SCAN or might become so, and the hybrid hasn't tested any other charge. The valence-band top is the perfect cell's highest level, moved by r²SCAN's step from its k-point to the true top, and the gap of 3.9 eV is HSE06's by our DFT code.", "As the Fermi level rises through the gap, the defect's charge goes from +1 to 0, then −1. (+1/0) lies 0.37 eV above the valence-band top and 3.51 eV below the conduction-band bottom. (0/−1) lies 1.37 eV above the valence-band top and 2.51 eV below the conduction-band bottom.", "Counting from the valence-band top, the study from r²SCAN's energies, in the same gap, has (+1/0) at 0.64 eV; (0/−1) at 1.53 eV.", "At a charge of −1, it has 1 P at 1.69 Å, 1 Ga at 1.91 Å and 2 Zn at 1.98 Å, where N had 1 P at 1.66 Å, 1 Ga at 1.93 Å and 2 Zn at 2.02 to 2.05 Å. At a charge of 0, with one unpaired electron and 47% of the atoms' spin on one C, it has 1 P at 1.73 Å, 1 Ga at 1.94 Å and 2 Zn at 2.02 to 2.08 Å, where N had 1 P at 1.66 Å, 1 Ga at 1.93 Å and 2 Zn at 2.02 to 2.05 Å. At a charge of +1, with two unpaired electrons and 42% of the atoms' spin on one C, it has 1 P at 1.75 Å, 1 Ga at 2.02 Å and 2 Zn at 2.08 Å, where N had 1 P at 1.66 Å, 1 Ga at 1.93 Å and 2 Zn at 2.02 to 2.05 Å.", "HSE06 often makes so wide a gap too narrow, by a few tenths of an eV or, in the widest, by over 2 eV, so levels may lie further from one edge or both than is given, and one just inside the true gap may be missed.", "The remaining notes are on the crystal's structure and ground state.", "The crystal lies 12 meV per atom above another structure of this formula, one from our own calculations in space group Pc."]}, "run_times": {"this_property": ["Our DFT code, r²SCAN single point (8 atoms, 5×5×5 k-mesh): 6 s on 4 vCPUs (AMD EPYC).", "Our DFT code, HSE06 single point with band energies (8 atoms, 5×5×5 k-mesh, bands at 3 k-points): 32 s on 16 vCPUs (AMD EPYC).", "Our DFT code, r²SCAN single point with band energies (8 atoms, 245 k-points, bands at 4 k-points): 9 s on 4 vCPUs (AMD EPYC).", "Our DFT code, r²SCAN DFPT Γ-point phonons, permittivity and Born charges with their ground state (8 atoms, 5×5×5 k-mesh, further k-points of its own for the field's response): 9 s on 16 vCPUs (AMD EPYC).", "pydefect, finite-size charge corrections, 23 runs: 2 to 4 s each on 4 vCPUs, summing to 63 s.", "Its runs, timed or not, include those on the perfect crystal, and the semilocal search for the defect's structures."]}}